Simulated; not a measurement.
{"formula": "CaAu8Sb3", "space_group": "P1", "property": "plasma frequency and Fermi velocity", "method": {"name": "r²SCAN", "program": "The DFT code and BoltzTraP2 26.3.1", "known_error": "In our tests on 28 metals, its plasma frequencies missed the measured ones by 13% in the median and were mostly too high, most of all in the magnets Fe and FeSn, at 1.7 and 2.6 times the measured."}, "notes": ["BoltzTraP2 interpolated the bands from 3314 irreducible k-points. The sums over the Fermi surface are at 300 K, without spin–orbit coupling. The plasma frequency is Drude's, unscreened. All electrons are taken to have one mean free path λ, which isn't calculated. Correlations that make electrons heavier are left out."], "structure": {"cell": {"a": 5.608, "b": 5.665, "c": 9.664, "alpha": 72.96, "beta": 72.79, "gamma": 60.1}, "sites": [["Ca", "1a", 0, 0, 0], ["Au", "1a", 0.0264, 0.4364, 0.6803], ["Au", "1a", 0.0963, 0.2051, 0.4309], ["Au", "1a", 0.4444, 0.8729, 0.6604], ["Au", "1a", 0.4657, 0.3976, 0.2055], ["Au", "1a", 0.463, 0.9077, 0.1925], ["Au", "1a", 0.6438, 0.6771, 0.9312], ["Au", "1a", 0.8586, 0.0106, 0.7137], ["Au", "1a", 0.989, 0.4312, 0.1417], ["Sb", "1a", 0.3694, 0.402, 0.8567], ["Sb", "1a", 0.4969, 0.5036, 0.4757], ["Sb", "1a", 0.8354, 0.8818, 0.3896]], "relaxed_in": "r²SCAN", "starting_structure": "a calculated one from the Alexandria database"}, "values": {"plasma_frequency_eV": 2.99, "rms_fermi_velocity_1e5_m_per_s": 4.46, "resistivity_times_mean_free_path_1e-16_ohm_m2": 26.6, "lowest_plasma_frequency_eV": 2.86, "highest_plasma_frequency_eV": 3.08, "resistivity_times_mean_free_path_along_best_axis_1e-16_ohm_m2": 25.5, "resistivity_times_mean_free_path_along_worst_axis_1e-16_ohm_m2": 29.1}, "ground_state": {"method": "r²SCAN", "program": "dft", "energy_above_hull_meV_per_atom": 98, "magnetic_order": "none"}, "notes_on_the_results": {"notes": ["The plasma frequency is 3.08 eV at 15° from c, 3.03 at 30° from a and 2.86 at 8° from the normal to the ac plane, with a root mean square of 2.99. On their own k-mesh, these sums have 0.36 states per eV and atom at the Fermi level.", "The resistivity times λ is 25.5 × 10⁻¹⁶ Ω m² at 14° from a, 25.6 at 15° from the normal to the ab plane and 29.1 at 15° from the normal to the ac plane, with a harmonic mean of 26.6."]}, "run_times": {"this_property": ["r²SCAN single point with band energies, 10 runs (12 atoms, 196 k-points): from 38 s (bands at 162 k-points) to 89 s (bands at 1,105 k-points) on 16 vCPUs (AMD EPYC), summing to 11 min.", "BoltzTraP2, band interpolation and Boltzmann transport, 3 runs (12 atoms, 4 bands): from 3 s (436 irreducible k-points) to 9 s (1,225 irreducible k-points) on 4 vCPUs (AMD EPYC), summing to 16 s.", "BoltzTraP2, band interpolation and Boltzmann transport (12 atoms, 4 bands, 3,314 irreducible k-points): 22 s on 32 vCPUs (AMD EPYC).", "Together these used 3.2 vCPU-hours."]}}